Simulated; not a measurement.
{"formula": "CrPt2Zn", "space_group": "I4/mmm", "property": "magnetic ground state among collinear orders", "method": {"name": "r²SCAN", "program": "dft", "known_error": "On metals of V to Ni other than oxides and halides in our tests, it told rightly whether a magnet has a net moment or is an antiferromagnet in 82 of 96, made strong magnets' net moments 14% too large on average, and gave moments to 13 of 22 that have no magnetic order. Its competing phases and elements may have used any of our builds. Put on one zero, their energies agreed within 0.13 meV per atom in nine of ten, but about one magnetic run in fifty ended in another state."}, "notes": ["The moments are spins alone, and a site's is that within a sphere whose radius is about 0.4 of its atom's shortest bond.", "The values with spin–orbit coupling rest on a further run, with no atom moved and the spins started along c. All the others leave it out.", "r²SCAN puts the magnetic metals Cr, Fe and Co too low in energy beside many of their compounds, so one that has been made can seem unstable, most of all where that element is among its competing phases.", "Plain r²SCAN's moments in the antiferromagnetic metals that we tested were about right where the measured ones are large, but 1 to 2 μB too high where those are about 2 μB or less. Plain r²SCAN also gives moments, small or large, to many metals that have no magnetic order."], "caution": "Some of these results are doubtful; see the notes after them.", "structure": {"cell": {"a": 3.949, "c": 7.352}, "sites": [["Cr", "2a", 0, 0, 0], ["Pt", "4d", 0, 0.5, 0.25], ["Zn", "2b", 0, 0, 0.5]], "relaxed_in": "r²SCAN", "starting_structure": "a calculated one from the Alexandria database"}, "values": {"magnetic_order": "antiferromagnetic", "kind_of_order_is_decided_in_this_method": true, "net_moment_μB_per_formula_unit": 0.0, "site_moments_μB": {"Cr": [3.1, -3.1]}, "with_spin_orbit": {"sizes_of_spin_moments_μB": {"Cr": 3.08}}, "without_it_on_the_same_k_points": {"sizes_of_spin_moments_μB": {"Cr": 3.09}}, "list_of_orders": [{"order": "the ground state's order (spins opposed in none of the Cr–Cr pairs at 4.00 Å, all at 4.57 Å and none at 7.19 Å)", "energy_meV_per_magnetic_atom": -168}, {"order": "spins opposed in half of the Cr–Cr pairs at 4.00 Å, half at 4.57 Å and none at 7.19 Å", "energy_meV_per_magnetic_atom": -155}, {"order": "spins opposed in half of the Cr–Cr pairs at 4.00 Å, half at 4.57 Å and all at 7.19 Å", "energy_meV_per_magnetic_atom": -144}, {"order": "spins opposed in 1/4 of the Cr–Cr pairs at 4.00 Å, 3/4 at 4.57 Å and half at 7.19 Å", "energy_meV_per_magnetic_atom": -136}, {"order": "spins opposed in all of the Cr–Cr pairs at 4.00 Å, half at 4.57 Å and none at 7.19 Å", "energy_meV_per_magnetic_atom": -82}, {"order": "parallel spins", "energy_meV_per_magnetic_atom": 0}]}, "ground_state": {"method": "r²SCAN", "program": "dft", "energy_above_hull_meV_per_atom": 32}, "notes_on_the_results": {"notes": ["By their coarse meshes of k-points, the list's energies can be several meV off.", "Spins are parallel out to 3.95 Å, and opposed in all of the Cr–Cr pairs at 4.62 Å and in none at 5.58 Å. The spins form alternating (001) layers, 3.7 Å apart.", "This is the lowest state found from eight collinear starts. The list's distances and energies, per Cr, are from rougher runs with fewer k-points, on the structure relaxed from parallel spins. With the two compared states relaxed and with the full k-points, this state lies 190 meV per Cr below parallel spins. The list leaves out further states, from −127 up."]}}